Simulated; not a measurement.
{"formula": "Ba8NSe3S3", "space_group": "R-3m", "property": "plasma frequency and Fermi velocity", "method": {"name": "r²SCAN+rVV10", "program": "The DFT code and BoltzTraP2 26.3.1", "known_error": "In our tests on 28 metals, its plasma frequencies missed the measured ones by 13% in the median and were mostly too high, most of all in the magnets Fe and FeSn, at 1.7 and 2.6 times the measured."}, "notes": ["BoltzTraP2 interpolated the bands from 116 irreducible k-points. The sums over the Fermi surface are at 300 K, without spin–orbit coupling. The plasma frequency is Drude's, unscreened. All electrons are taken to have one mean free path λ, which isn't calculated. Correlations that make electrons heavier are left out.", "These are the figures of the magnetic order that is given, and can change much with that order.", "The remaining notes are on the crystal's structure and ground state.", "r²SCAN+rVV10 can give a metal moments that are too large, or that the real one lacks, and can choose the wrong order."], "caution": "Some of these results are doubtful; see the notes after them.", "values": {"plasma_frequency_eV": 0.42, "rms_fermi_velocity_1e5_m_per_s": 1.45, "resistivity_times_mean_free_path_1e-16_ohm_m2": 461, "lowest_plasma_frequency_eV": 0.39, "highest_plasma_frequency_eV": 0.43, "resistivity_times_mean_free_path_along_best_axis_1e-16_ohm_m2": 434, "resistivity_times_mean_free_path_along_worst_axis_1e-16_ohm_m2": 526, "spin_polarisation_of_current_percent": 30}, "structure": {"cell": {"a": 9.058, "c": 22.433}, "sites": [["Ba", "6c", 0, 0, 0.2528], ["Ba", "18h", 0.1517, 0.8483, 0.0732], ["N", "3a", 0, 0, 0], ["Se", "9d", 0.5, 0, 0.5], ["S", "9e", 0.5, 0, 0]], "relaxed_in": "r²SCAN+rVV10", "starting_structure": "a calculated one from the Alexandria database"}, "ground_state": {"method": "r²SCAN+rVV10", "program": "dft", "energy_above_hull_meV_per_atom": 49, "magnetic_order": "ferromagnetic", "kind_of_order_is_decided_in_this_method": false}, "notes_on_the_results": {"notes": ["The plasma frequency is 0.43 eV in the ab plane and 0.39 along c, with a root mean square of 0.42.", "The resistivity times λ is 434 × 10⁻¹⁶ Ω m² in the ab plane and 526 along c, with a harmonic mean of 461.", "The mean plasma frequency is 0.34 eV for the majority spin and 0.25 eV for the minority spin, which add in squares. In these sums the two spins have 0.09 and 0.02 states per eV and atom, with root-mean-square velocities of 1.32 and 1.86 × 10⁵ m/s. With one relaxation time, the current's spin polarisation is 30%, in favour of the majority spin.", "In this method it has few carriers, whose number rests on a slight overlap of the bands, so these figures are only rough.", "The remaining notes are on the crystal's structure and ground state.", "The magnetic order is undecided, since a rougher run with opposed spins, which are slight within the atomic spheres, ended near or below parallel spins and wasn't followed up.", "The ground state's bands, in r²SCAN+rVV10, touch or overlap only slightly, and that functional can close a real gap."]}, "run_times": {"this_property": ["r²SCAN+rVV10 single point with band energies, 5 runs (15 atoms, 6×6×6 k-mesh, spin-polarised): from 25 s (bands at 19 k-points) to 93 s (bands at 320 k-points) on 16 vCPUs (AMD EPYC), summing to 5.2 min.", "BoltzTraP2, band interpolation and Boltzmann transport, 3 runs (15 atoms, 8 bands): from 3 s (19 irreducible k-points) to 3 s (116 irreducible k-points) on 4 vCPUs (AMD EPYC), summing to 9 s.", "Together these used 84 vCPU-minutes."]}}